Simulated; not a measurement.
{"formula": "IrGe", "space_group": "Pnma", "property": "relaxed structure and ground state", "method": {"name": "B3LYP", "program": "dft", "in_general": "The crystal is relaxed with density functional theory in a plane-wave PAW code, using B3LYP, a hybrid functional that was fitted to molecules, with a fifth of exact exchange, with spin. DFT starts from a learned potential's guess (PET-MAD or PET-OMat) where that lies near the starting structure, and from the starting structure too where the guess goes far. A few collinear magnetic orders are tried wherever a moment survives, and the relaxation keeps the starting symmetry unless such an order lowers it. All this is at 0 K, for perfectly ordered crystals, without zero-point energy, spin–orbit coupling, a Hubbard U or long-range dispersion forces. Here r²SCAN relaxes each crystal first and searches its magnetic orders. B3LYP then relaxes it again on a coarser k-mesh, and its energy is corrected to the usual mesh by the change that r²SCAN shows between the two. In HSE06, where we tested it, that leaves an error of about 2 meV per atom in an insulator, and up to 20 in a metal. Where both functionals give a crystal no moments and a gap of over 0.15 eV, and r²SCAN shows that the coarser mesh displaces its structure, that is corrected in the same way."}, "notes": ["B3LYP began from r²SCAN's result, and ran on a coarser k-mesh. Its energy is corrected to the usual mesh by the change that r²SCAN shows between the two, which in a metal leaves it uncertain by 5 to 20 meV per atom."], "structure": {"cell": {"a": 5.642, "b": 3.611, "c": 6.414}, "sites": [["Ir", "4c", -0.0049, 0.25, 0.2153], ["Ge", "4c", 0.199, 0.25, 0.577]], "relaxed_in": "B3LYP", "starting_structure": "a measured one from the Crystallography Open Database", "before_relaxation": {"space_group": "Pnma", "cell": {"a": 5.611, "b": 3.49, "c": 6.281}, "sites": [["Ir", "4c", 0.01, 0.25, 0.192], ["Ge", "4c", 0.185, 0.25, 0.59]]}}, "values": {"volume_Å3_per_atom": 16.33, "density_g_per_cm3": 13.46, "formation_energy_eV_per_atom": -0.375, "band_gap_eV": 0.0, "magnetic_order": "none"}, "measured": ["Measured at an unlisted temperature: a = 5.611 Å, b = 3.490 Å and c = 6.281 Å (Wyckoff, Crystal Structures, volume 1, 1963; COD 9008933). The relaxed volume is 6.2% larger. In the measured cell, the relaxed fractional coordinates put every atom within 0.17 Å of its measured place."], "notes_on_the_results": {"notes": ["Relaxed IrGe: space group Pnma, 8 atoms in the primitive cell, 16.33 Å³ per atom, 13.46 g/cm³", "Neighbours: Ir has 6 Ge at 2.50 to 2.65 Å and 2 Ir at 2.86 Å. Ge has 6 Ir at 2.50 to 2.65 Å. The shortest Ge–Ge distance is 3.05 Å.", "Formation energy: −0.375 eV per atom, from fcc Ir (space group Fm-3m) and Ge (space group Fd-3m).", "Magnetism: no moments. No lower state with moments came from a search in r²SCAN, or from a start with high spins in B3LYP.", "r²SCAN had relaxed the crystal to 15.63 Å³ per atom.", "Band gap (B3LYP): none, so it is a metal."]}, "run_times": {"this_calculation": ["r²SCAN single point, 7 runs (8 atoms): from 5 s (108 k-points) to 22 s (72 k-points, spin-polarised) on 4 vCPUs, summing to 94 s.", "r²SCAN relaxation (8 atoms, 320 k-points, 6 steps): 6 s on 16 vCPUs (AMD EPYC).", "r²SCAN relaxation (8 atoms, 672 k-points, 6 steps): 67 s on 4 vCPUs (Intel Xeon Platinum 8259CL).", "B3LYP single point, 3 runs (8 atoms, 108 k-points): from 79 s to 5.7 min (both of those: spin-polarised) on 16 vCPUs (AMD EPYC), summing to 8.9 min.", "B3LYP relaxation (8 atoms, 108 k-points, 8 steps): 7.3 min on 16 vCPUs (Intel Xeon).", "Together these used 4.5 vCPU-hours."]}}